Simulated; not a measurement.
{"formula": "RbPdAs", "space_group": "C2/m", "property": "relaxed structure and formation energy", "method": {"name": "r²SCAN+rVV10", "program": "dft"}, "notes": ["A learned potential took the relaxation's first steps, and DFT finished it. No distortion of lower symmetry was looked for, except any that an order of spins or orbitals brings, so the crystal may be unstable against one.", "The hull is built from a list of measured and predicted phases of these elements, in the same method. Most of those were relaxed by a learned potential and then loosely by DFT, which in a few left the potential's cell as it was.", "In our tests the cohesive energies of 22 transition metals missed by 0.4 eV per atom on average, and a compound carries its elements' errors in proportion.", "The states at the Fermi level are averaged over about 0.1 eV.", "The formation energy is relative to bcc Rb, fcc Pd (ferromagnetic in r²SCAN+rVV10, unlike the real metal; the moments lower that metal by about 10 meV per Pd atom) and grey As."], "caution": "Some of these results are doubtful; see the notes after them.", "values": {"formation_energy_eV_per_atom": -0.494, "energy_above_hull_meV_per_atom": 38, "cohesive_energy_eV_per_atom": 3.27, "band_gap_eV": 0.0, "states_at_fermi_level_per_eV_per_atom": 0.36, "unenhanced_sommerfeld_coefficient_mJ_per_K2_per_mol_of_atoms": 0.84, "density_g_per_cm3": 5.66, "volume_Å3_per_atom": 26.1, "magnetic_order": "none", "dimensions_of_bonding": 3, "is_polar": false, "nearest_neighbours_Å": {"Pd–As": 2.46, "Rb–Pd": 3.12}, "neighbours": {"Rb": "5 Pd (1 at 3.12 and 4 at 3.50 to 3.70 Å), 3 Rb (1 at 3.40 and 2 at 3.79 Å) and 7 As at 3.53 to 4.09 Å", "Pd": "3 As (2 at 2.46 and 1 at 2.54 Å), 2 Pd at 2.74 Å and 5 Rb (1 at 3.12 and 4 at 3.50 to 3.70 Å)", "As": "3 Pd (2 at 2.46 and 1 at 2.54 Å), 1 As at 2.66 Å and 7 Rb at 3.53 to 4.09 Å"}, "lowest_mixture_of_other_formulas": [{"formula": "Rb3Pd5As3", "space_group": "Cm", "share_of_atoms": 0.524, "formation_energy_eV_per_atom": -0.462, "structure_is_by_analogy": true}, {"formula": "Rb2PdAs2", "space_group": "Cmcm", "share_of_atoms": 0.476, "formation_energy_eV_per_atom": -0.61, "structure_is_from": "the Materials Project"}], "energy_above_that_mixture_meV_per_atom": 38}, "structure": {"cell": {"a": 11.036, "b": 4.437, "c": 6.452, "beta": 97.48}, "sites": [["Rb", "4i", 0.1237, 0, 0.3681], ["Pd", "4i", 0.1911, 0, 0.9132], ["As", "4i", 0.4059, 0, 0.1092]], "relaxed_in": "r²SCAN+rVV10", "before_relaxation": {"source": "a calculated one from the Alexandria database", "space_group": "P-1", "cell": {"a": 4.52, "b": 6.034, "c": 7.184, "alpha": 87.71, "beta": 72.36, "gamma": 68.1}, "sites": [["Rb", "2i", 0.226, 0.2136, 0.3477], ["Pd", "2i", 0.3494, 0.3887, 0.9091], ["As", "2i", 0.0539, 0.7981, 0.0983]]}}, "notes_on_the_results": {"notes": ["The crystal's relaxation moved far from the starting structure.", "The crystal's relaxation began in space group P-1 with 6 atoms in the primitive cell, and ended within 0.03 Å of the higher symmetry of space group C2/m.", "Through its 3 As, Pd shares edges with 2 Pd, and corners with 2 Pd (Pd–As–Pd 129°). That count leaves out Rb.", "Another structure of this formula, one from Alexandria in space group P-1, is level with the crystal, and has nearly the same volume.", "No lower state came from starting with parallel spins."], "on_the_method": {"known_error": "On compounds with a large volume per atom in our tests, it missed measured formation enthalpies by 0.06 eV per atom and volumes by 1.7% on average. Its competing phases and elements may have used any of our builds. Put on one zero, their energies agreed within 0.13 meV per atom in nine of ten, but about one magnetic run in fifty ended in another state."}}, "run_times": {"relaxation_and_ground_state": ["The learned potential PET-MAD, first guess at the structure, which DFT may not use (6 atoms): 12 s on 4 vCPUs (AMD EPYC).", "r²SCAN+rVV10 single point (6 atoms, 60 k-points, spin-polarised): 29 s on 4 vCPUs (Intel Xeon).", "r²SCAN+rVV10 single point, 3 runs (6 atoms, 240 k-points, light settings): from 7 s to 13 s (spin-polarised) on 16 vCPUs (Intel Xeon), summing to 28 s.", "r²SCAN+rVV10 relaxation, 3 runs (6 atoms): from 12 s (252 k-points, 6 steps) to 44 s (288 k-points, 15 steps) on 16 vCPUs, summing to 87 s.", "r²SCAN+rVV10 single point with band energies (6 atoms, 288 k-points, bands at 699 k-points): 20 s on 16 vCPUs (Intel Xeon).", "Together these used 39 vCPU-minutes."]}}